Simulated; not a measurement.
{"formula": "Ca2Ni3Ge2", "space_group": "Pmma", "property": "optical response and colour of a metal", "method": {"name": "r²SCAN", "program": "dft", "known_error": "In our tests on 21 metals, its reflectance near 633 nm missed the measured one by 4 percentage points in the median, but by 19 to 28 in copper, TiN and AuAl₂, and in an earlier test by 38 in VN."}, "notes": ["The spectrum is that of independent particles, without local fields or spin–orbit coupling. The free electrons' damping isn't calculated, but taken as 0.1 eV. The transitions between bands are smeared by 0.1 eV, and their lifetimes, which would smooth peaks and dips, are left out.", "A reflectance is a flat surface's at normal incidence, and the colour is that of its mirror reflection in daylight. They and ε are means over polarisations. The film is free-standing and has that mean ε, and the sunlight is AM1.5G. The sphere is far smaller than the wavelength, and a value for a range is a mean over photon energy.", "The lowest plasmon is taken as the first energy at which ε₁ rises through zero with an ε₂ under 2, or under 5 if that zero is sharp. The strongest peak of energy loss can lie far higher. Over 8 eV ε₁ often grazes zero, so the plasmon can be many eV wide, and another zero could have counted. Its energy hasn't been tested against measurement."], "structure": {"cell": {"a": 8.975, "b": 3.975, "c": 6.99}, "sites": [["Ca", "2a", 0, 0, 0], ["Ca", "2f", 0.25, 0.5, 0.3304], ["Ni", "2e", 0.25, 0, 0.6828], ["Ni", "4j", 0.0744, 0.5, 0.6525], ["Ge", "2c", 0, 0, 0.5], ["Ge", "2f", 0.25, 0.5, 0.8961]], "relaxed_in": "r²SCAN", "starting_structure": "a calculated one from the Materials Project"}, "values": {"unscreened_plasma_energy_of_free_electrons_eV": 2.92, "least_unscreened_plasma_energy_over_polarisations_eV": 1.19, "polarisation_of_plasmon_and_onset": "along b", "lowest_plasmon_eV": 14.01, "interband_onset_eV": null, "reflectance_percent": {"450 nm": 51, "550 nm": 50, "633 nm": 56, "650 nm": 57}, "permittivity_at_633_nm": {"ε1": -4.0, "ε2": 14}, "interband_ε2": {"0.5 eV": 54, "0.75 eV": 28, "1 eV": 25, "1.25 eV": 31, "1.5 eV": 24, "2 eV": 14, "3 eV": 7.0, "5 eV": 6.2}, "plasmonic_quality_−ε1/ε2_at_633_nm": 0.28, "colour_CIELAB": {"L*": 77, "a*": 3, "b*": 1, "C*": 3}, "sunlight_absorbed_by_an_opaque_piece_percent": 43, "daylight_through_a_10_nm_film_percent": 33, "width_of_hyperbolic_range_eV": 0.0, "absorption_of_a_small_sphere_in_water_um2_per_um3": {"400 to 700 nm": 25, "700 to 1350 nm": 5.3}, "mean_interband_ε2_from_800_to_2500_nm": 30}, "ground_state": {"method": "r²SCAN", "program": "dft", "energy_above_hull_meV_per_atom": 0, "magnetic_order": "none"}, "notes_on_the_results": {"notes": ["The free electrons' plasma energy is 2.92 eV (3.0 along a, 3.9 along b and 1.2 along c). The plasmon is given for light polarised along b, where the crystal conducts best. That polarisation's ε₁ first rises through zero at 3.84 eV, but with an ε₂ of 4.6 that is too damped to count as a plasmon. With such a loss a zero counts only if its width is under a fifth of its energy, and this one's width is 3.46 eV. The lowest zero that is sharp, or has little loss, is the plasmon at 14.01 eV.", "For light polarised along b, the ε₂ of the transitions between bands is already over 1 at 0.3 eV, the lowest energy that is looked at, so no onset is given. A clear window, in which it stays under 1 just above the plasmon, is looked for only where the plasmon lies under 5 eV.", "At 633 nm, by axis, ε is −6.5 + 14i along a, −6.6 + 13i along b and 1.0 + 16i along c. Depending on the polarisation, it reflects 59% along a, 59% along b and 49% along c, a contrast of 10 points.", "The absorption of a small sphere of it in water has no strong, clear peak between 0.5 and 5 eV, but rises to 63 μm² per μm³ by 5 eV. The sphere's plasmon needs ε₁ near −3.5 and a small ε₂.", "From 0.3 eV, the lowest energy that is looked at, to 1.43 eV, ε₁ is negative for one polarisation and positive for another, and that is the widest of several such stretches. But to count as hyperbolic it has to be larger in size than ε₂ in both, and no such range is 0.05 eV wide. Within that stretch it comes nearest at 0.76 eV, where ε is 4.4 + 24i along a, −42 + 44i along b and 20 + 20i along c."]}, "run_times": {"this_property": ["r²SCAN single point with independent-particle optics (14 atoms, 240 k-points, 124 empty bands): 58 min on 4 vCPUs (AMD EPYC)."]}}